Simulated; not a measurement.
{"formula": "SrMg5Si3", "space_group": "Cmcm", "property": "relaxed structure and formation energy", "method": {"name": "r²SCAN", "program": "dft", "known_error": "On alloys and other crystals with few anions or none in our tests, it missed measured formation enthalpies by 0.05 eV per atom and volumes by 1.5% on average. Its competing phases and elements may have used any of our builds. Put on one zero, their energies agreed within 0.13 meV per atom in nine of ten, but about one magnetic run in fifty ended in another state."}, "notes": ["A learned potential took the relaxation's first steps, and DFT finished it. No distortion of lower symmetry was looked for, except any that an order of spins or orbitals brings, so the crystal may be unstable against one.", "The hull is built from a list of measured and predicted phases of these elements, in the same method. Most of those were relaxed by a learned potential and then loosely by DFT, which in a few left the potential's cell as it was.", "A label such as Mg1 counts that element's sites, in the structure's order.", "The formation energy is relative to fcc Sr (ferromagnetic in r²SCAN, unlike the real metal; the moments lower that metal by about 8 meV per Sr atom), hcp Mg and diamond Si.", "Our list of phases has no other structure of this formula, so none was compared."], "caution": "Some of these results are doubtful; see the notes after them.", "values": {"formation_energy_eV_per_atom": -0.233, "energy_above_hull_meV_per_atom": 65, "cohesive_energy_eV_per_atom": 2.94, "band_gap_eV": 0.0, "states_at_fermi_level_per_eV_per_atom": 0.04, "unenhanced_sommerfeld_coefficient_mJ_per_K2_per_mol_of_atoms": 0.09, "density_g_per_cm3": 2.39, "volume_Å3_per_atom": 22.63, "magnetic_order": "none", "dimensions_of_bonding": 3, "is_polar": false, "nearest_neighbours_Å": {"Mg–Si": 2.65, "Sr–Si": 3.34}, "neighbours": {"Sr": "5 Si (4 at 3.34 and 1 at 3.45 Å) and 12 Mg at 3.81 to 4.08 Å", "Mg1": "4 Si at 2.92 Å, 6 Mg (4 at 2.92 and 2 at 2.94 Å) and 2 Sr at 3.81 Å [2 more Si at 3.47 Å]", "Mg2": "4 Si (1 at 2.65, 1 at 2.78 and 2 at 2.86 Å), 5 Mg (1 at 2.94, 2 at 3.18 and 2 at 3.19 Å) and 3 Sr (2 at 3.99 and 1 at 4.08 Å)", "Mg3": "4 Si (2 at 2.68, 1 at 2.69 and 1 at 2.76 Å) and 5 Mg (1 at 2.82, 2 at 2.92 and 2 at 3.18 Å)", "Si1": "6 Mg (4 at 2.68 and 2 at 2.78 Å) and 1 Sr at 3.45 Å", "Si2": "7 Mg at 2.65 to 2.92 Å and 2 Sr at 3.34 Å"}, "shortest_distances_of_other_pairs_Å": {"Si–Si": 3.85}, "lowest_mixture_of_other_formulas": [{"formula": "Sr5Mg19Si12", "space_group": "P-62m", "share_of_atoms": 0.8, "formation_energy_eV_per_atom": -0.321, "structure_is_from": "OQMD"}, {"formula": "Mg2Si", "space_group": "Fm-3m", "share_of_atoms": 0.2, "formation_energy_eV_per_atom": -0.204, "structure_is_from": "the Materials Project"}], "energy_above_that_mixture_meV_per_atom": 65}, "structure": {"cell": {"a": 4.392, "b": 14.542, "c": 12.756}, "sites": [["Sr", "4c", 0, 0.1438, 0.25], ["Mg", "4a", 0, 0, 0], ["Mg", "8f", 0, 0.1943, 0.5648], ["Mg", "8f", 0, 0.4494, 0.1394], ["Si", "4c", 0, 0.9066, 0.25], ["Si", "8f", 0, 0.3765, 0.5541]], "relaxed_in": "r²SCAN", "before_relaxation": {"source": "a calculated one from the Alexandria database", "space_group": "Cmcm", "cell": {"a": 4.398, "b": 14.578, "c": 12.844}, "sites": [["Sr", "4c", 0, 0.1424, 0.25], ["Mg", "4a", 0, 0, 0], ["Mg", "8f", 0, 0.1951, 0.5649], ["Mg", "8f", 0, 0.4482, 0.1398], ["Si", "4c", 0, 0.9045, 0.25], ["Si", "8f", 0, 0.3774, 0.5546]]}}, "notes_on_the_results": {"notes": ["The states at the Fermi level are averaged over about 0.1 eV. Its bands overlap so little that this average may be what gives it most of them, so they and the Sommerfeld coefficient are only rough.", "No moments survive from a start with parallel spins.", "It has no gap, as the valence and conduction bands overlap, by at least 0.11 eV.", "Its bands, in r²SCAN, touch or overlap only slightly, and that functional can close a real gap."]}, "run_times": {"relaxation_and_ground_state": ["The learned potential PET-MAD, first guess at the structure, which DFT may not use (18 atoms): 18 s on 4 vCPUs (AMD EPYC).", "r²SCAN single point, 2 runs (18 atoms): 18 s (96 k-points, light settings) and 20 s (24 k-points, spin-polarised) on 4 vCPUs (AMD EPYC).", "r²SCAN single point, 2 runs (18 atoms): 10 s (96 k-points, spin-polarised, light settings) and 12 s (240 k-points) on 16 vCPUs (AMD EPYC).", "r²SCAN relaxation (18 atoms, 96 k-points, 5 steps): 13 s on 16 vCPUs (AMD EPYC).", "r²SCAN single point with band energies, 4 runs (18 atoms, 108 k-points): from 8 s (bands at 16 k-points) to 32 s (bands at 356 k-points) on 16 vCPUs (AMD EPYC), summing to 68 s.", "Together these used 31 vCPU-minutes."]}}